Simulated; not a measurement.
{"formula": "Rb3ZrTe3", "space_group": "C2/m", "property": "orbital make-up of the electronic states", "method": {"name": "r²SCAN+rVV10, with Löwdin's projections of the states", "program": "our DFT code", "known_error": "In our tests on 61 crystals, our DFT code and VASP agreed within 0.05 eV on a centre and 1 point on a share nine times in ten, but another choice of orbitals often changes a share by 10 to 60% of itself, and typically moves a centre by 0.1 eV, or by 0.3 for an early metal's d and 0.7 for a metal's p."}, "notes": ["Our DFT code projects the states on free atoms' orbitals, made orthogonal by Löwdin's method, and our own script averages over energy, so counts and shares are approximate.", "A shell's centre is the mean energy of the middle 80% of its filled states, over all its element's atoms, and its marks are the means around their 10% and 90% points. Its count includes its share of the bonds, so a formally empty shell has one too.", "Energies are from the valence-band top, and states are counted down to −17 eV. A shell may have gaps between its marks, so its centre is a mean and needn't be a level. Weight in a distant band can pull a mark far out, and the centre too.", "The shares of the highest filled and the lowest empty state are means over any states that are degenerate with them. Those within 0.3 eV can differ, since a flatter band nearby can outweigh that state.", "The rest of the states lies in shells that aren't named, such as most elements' outer s, or in no orbital, as between the atoms. Most metals' empty p shells aren't projected on, so their neighbours' counts and shares take in part of that weight.", "These states are calculated without spin–orbit coupling, which would split Rb 4p and Te 5p.", "The remaining notes are on the crystal's structure and ground state.", "Without spin–orbit coupling, a narrow gap in r²SCAN+rVV10 of a compound of Sb, Te, Hg or Tl can be too wide as well as too narrow."], "structure": {"cell": {"a": 9.509, "b": 14.283, "c": 9.23, "beta": 105.77}, "sites": [["Rb", "4g", 0, 0.1625, 0], ["Rb", "4h", 0, 0.2894, 0.5], ["Rb", "4i", 0.3958, 0, 0.1238], ["Zr", "4i", 0.1431, 0, 0.6395], ["Te", "4i", 0.1468, 0, 0.3355], ["Te", "8j", 0.2167, 0.3417, 0.218]], "relaxed_in": "r²SCAN+rVV10", "starting_structure": "a calculated one from the Alexandria database"}, "values": {"filled_shells": {"Rb 4p": {"electrons_per_atom": 6.0, "centre_eV": -12.49, "lower_mark_eV": -12.9, "upper_mark_eV": -12.2}, "Zr 4d": {"electrons_per_atom": 3.0, "centre_eV": -2.19, "lower_mark_eV": null, "upper_mark_eV": 0.0}, "Te 5s": {"electrons_per_atom": 1.8, "centre_eV": -11.02, "lower_mark_eV": -11.8, "upper_mark_eV": -10.8}, "Te 5p": {"electrons_per_atom": 4.9, "centre_eV": -2.62, "lower_mark_eV": -3.5, "upper_mark_eV": -1.9}}, "shares_within_0.3_eV_of_the_valence_band_top_percent": {"Zr 4d": 82, "Te 5p": 8, "Te 5s": 1, "the rest": 9}, "shares_within_0.3_eV_of_the_conduction_band_bottom_percent": {"Zr 4d": 55, "Te 5p": 20, "Te 5s": 3, "the rest": 23}, "shares_of_the_highest_filled_state_percent": {"Zr 4d": 83, "Te 5p": 9, "Te 5s": 1, "the rest": 8}, "shares_of_the_lowest_empty_state_percent": {"Zr 4d": 54, "Te 5p": 15, "Te 5s": 3, "the rest": 28}}, "ground_state": {"method": "r²SCAN+rVV10", "program": "our DFT code", "energy_above_hull_meV_per_atom": 31, "magnetic_order": "none"}, "notes_on_the_results": {"notes": ["Part of Zr 4d lies far down, among the s bands, which pull its lower mark down to −5.8 eV, so that isn't given as a value.", "The highest energy at which Rb 4p holds most of the states is −12.21 eV, and the next band begins 0.65 eV above that."]}, "run_times": {"this_property": ["Our DFT code, r²SCAN+rVV10 single point with density of states (14 atoms, 4×4×4 k-mesh, 448-point k-mesh for the density of states): 42 s on 16 vCPUs (AMD EPYC)."]}}